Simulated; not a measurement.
{"formula": "K3B6O10Cl", "space_group": "R3m", "property": "the gap and the moments in a hybrid functional", "method": {"name": "a hybrid functional, starting from the crystal as relaxed in r²SCAN", "program": "dft", "settings": {"hybrid": "r2SCANh"}, "run_in": "r²SCANh", "as_run": ["The DFT code calculated the crystal as relaxed in r²SCAN, with no atom moved, in r²SCANh, which has 10% exact exchange at every range, with the rest of exchange and correlation from r²SCAN."], "in_general": "Bands and any moments are made self-consistent in the hybrid from the ground state's magnetic order, with atoms held and without spin–orbit coupling. The less a crystal screens, the more exact exchange it needs. In our tests against 125 nonmagnetic solids' measured gaps, HSE06 was mostly nearer where PBE0 gave under 5 eV, which averaged 0.5 too wide. PBE0 was nearer above. Beyond 6.5 eV both fell short. The DFT code gives the levels and the moments, and our own scripts find the band edges among them."}, "notes": ["The DFT code calculated the crystal as relaxed in r²SCAN, with no atom moved, in r²SCANh, which has 10% exact exchange at every range, with the rest of exchange and correlation from r²SCAN."], "structure": {"cell": {"a": 10.073, "c": 8.86}, "sites": [["K", "9b", 0.1538, 0.8462, 0], ["B", "9b", 0.1506, 0.8494, 0.5538], ["B", "9b", 0.246, 0.754, 0.3354], ["O", "3a", 0, 0, 0.6601], ["O", "9b", 0.2228, 0.7772, 0.4925], ["O", "18c", 0.0994, 0.4319, 0.257], ["Cl", "3a", 0, 0, 0.2098]], "relaxed_in": "r²SCAN", "starting_structure": "a measured one from the Crystallography Open Database"}, "values": {"band_gap_by_r²SCANh_in_eV": 6.86}, "notes_on_the_results": {"notes": ["Band gap (r²SCANh): 6.86 eV, direct, at Γ. r²SCAN's own gap is 6.11 eV, and direct."]}, "run_times": {"this_calculation": ["r²SCANh single point with band energies (20 atoms, 3×3×3 k-mesh, bands at 3 k-points): 17 s on 16 vCPUs (AMD EPYC)."]}}